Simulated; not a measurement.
{"formula": "BaPt2Ga4", "space_group": "Immm", "property": "optical response and colour of a metal", "method": {"name": "r²SCAN", "program": "dft", "known_error": "In our tests on 21 metals, its reflectance near 633 nm missed the measured one by 4 percentage points in the median, but by 19 to 28 in copper, TiN and AuAl₂, and in an earlier test by 38 in VN."}, "notes": ["The spectrum is that of independent particles, without local fields or spin–orbit coupling. The free electrons' damping isn't calculated, but taken as 0.1 eV. The transitions between bands are smeared by 0.1 eV, and their lifetimes, which would smooth peaks and dips, are left out.", "A reflectance is a flat surface's at normal incidence, and the colour is that of its mirror reflection in daylight. They and ε are means over polarisations. The film is free-standing and has that mean ε, and the sunlight is AM1.5G. The sphere is far smaller than the wavelength, and a value for a range is a mean over photon energy. The dip is the lowest clear local minimum from 390 to 750 nm, and its place is only rough.", "The lowest plasmon is taken as the first energy at which ε₁ rises through zero with an ε₂ under 2, or under 5 if that zero is sharp. The strongest peak of energy loss can lie far higher. Over 8 eV ε₁ often grazes zero, so the plasmon can be many eV wide, and another zero could have counted. Its energy hasn't been tested against measurement."], "caution": "The crystal's structure or ground state is in some doubt; see the notes after the results.", "structure": {"cell": {"a": 4.44, "b": 6.908, "c": 8.781}, "sites": [["Ba", "2a", 0, 0, 0], ["Pt", "4j", 0.5, 0, 0.3245], ["Ga", "8l", 0, 0.1977, 0.3521]], "relaxed_in": "r²SCAN", "starting_structure": "a calculated one from the Alexandria database"}, "values": {"unscreened_plasma_energy_of_free_electrons_eV": 5.14, "least_unscreened_plasma_energy_over_polarisations_eV": 4.03, "polarisation_of_plasmon_and_onset": "along a", "lowest_plasmon_eV": 12.6, "interband_onset_eV": null, "reflectance_percent": {"450 nm": 42, "550 nm": 55, "633 nm": 64, "650 nm": 65}, "permittivity_at_633_nm": {"ε1": -7.9, "ε2": 15}, "dip_in_reflectance": {"wavelength_nm": 420, "reflectance_percent": 38}, "interband_ε2": {"0.5 eV": 67, "0.75 eV": 45, "1 eV": 27, "1.25 eV": 25, "1.5 eV": 21, "2 eV": 13, "3 eV": 9.9, "5 eV": 7.5}, "plasmonic_quality_−ε1/ε2_at_633_nm": 0.54, "colour_CIELAB": {"L*": 79, "a*": 2, "b*": 14, "C*": 14}, "sunlight_absorbed_by_an_opaque_piece_percent": 38, "daylight_through_a_10_nm_film_percent": 35, "width_of_hyperbolic_range_eV": 0.0, "absorption_of_a_small_sphere_in_water_um2_per_um3": {"400 to 700 nm": 23, "700 to 1350 nm": 4.8}, "mean_interband_ε2_from_800_to_2500_nm": 35}, "ground_state": {"method": "r²SCAN", "program": "dft", "energy_above_hull_meV_per_atom": 15, "magnetic_order": "none"}, "notes_on_the_results": {"notes": ["The free electrons' plasma energy is 5.14 eV (6.5 along a, 4.6 along b and 4.0 along c). The plasmon is given for light polarised along a, where the crystal conducts best. That polarisation's ε₁ first rises through zero at 2.82 eV, but with an ε₂ of 5.8 that is too damped to count as a plasmon. The lowest zero that is sharp, or has little loss, is the plasmon at 12.60 eV.", "For light polarised along a, the ε₂ of the transitions between bands is already over 1 at 0.3 eV, the lowest energy that is looked at, so no onset is given. A clear window, in which it stays under 1 just above the plasmon, is looked for only where the plasmon lies under 5 eV.", "At 633 nm, by axis, ε is −12 + 8.5i along a, −6.9 + 20i along b and −5.1 + 15i along c. Depending on the polarisation, it reflects 73% along a, 61% along b and 57% along c, a contrast of 17 points by the unrounded values.", "Between 0.5 and 5 eV, a small sphere of it in water absorbs with its most prominent peak at 2.68 eV, where its cross-section for each volume is 31 μm² per μm³ and ε is −1.3 + 5.8i for the polarisation that absorbs most. By 5 eV that cross-section has risen further, to 69. The sphere's plasmon needs ε₁ near −3.5 and a small ε₂.", "From 3.01 eV to 4.34 eV, ε₁ is negative for one polarisation and positive for another, and that is the widest of several such stretches. But to count as hyperbolic it has to be larger in size than ε₂ in both, and no such range is 0.05 eV wide. Within that stretch it comes nearest at 3.32 eV, where ε is 4.4 + 8.3i along a, 1.5 + 11i along b and −2.8 + 12i along c.", "The remaining notes are on the crystal's structure and ground state.", "The crystal lies 15 meV per atom above another structure of this formula, one built by analogy with a form of NdPt₂Ga₄, in space group Pnma."]}, "run_times": {"this_property": ["r²SCAN single point with independent-particle optics (7 atoms, 540 k-points, 270-point k-mesh for the optics, 106 bands, k·p interpolation between the k-points): 80 s on 4 vCPUs (AMD EPYC)."]}}